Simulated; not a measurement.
{"formula": "YTiO3", "space_group": "Pnma", "property": "vacancy", "of": {"defect": "O vacancy", "site": ["O", "8d", 0.1894, 0.5585, 0.6903], "charge": 0}, "method": {"name": "r²SCAN+U (U = 1.4 eV on Ti) supercell, relaxed in a fixed cell", "program": "dft"}, "notes": ["It is in a ferromagnetic supercell of 80 atoms that repeats every 10.7 Å.", "With a U, the energy of elemental O has a shift that is fitted to measured formation enthalpies.", "In the compound the chemical potential of O is at most its element's, and wherever it is lower, the vacancy costs less by as much.", "Only the neutral defect was calculated, though in a crystal with a gap a charged one may cost less.", "An element's sites are numbered in the order in which the structure lists them.", "The remaining notes are on the crystal's structure and ground state.", "r²SCAN+U can choose the wrong magnetic order, or give one to a crystal that really has none.", "A U can give moments to a compound with one d electron that really has none, as it does the metal SrVO₃, and VO₂, whose ions really pair."], "caution": "Some of these results are doubtful; see the notes after them.", "structure": {"cell": {"a": 5.725, "b": 7.613, "c": 5.332}, "sites": [["Y", "4c", 0.0749, 0.25, 0.4769], ["Ti", "4a", 0, 0, 0], ["O", "4c", 0.4553, 0.25, 0.625], ["O", "8d", 0.1894, 0.5585, 0.6903]], "relaxed_in": "r²SCAN+U (U = 1.4 eV on Ti)", "starting_structure": "a measured one from the Crystallography Open Database"}, "values": {"formation_energy_with_its_atom_put_in_its_element_eV": 6.73, "element_as": "O₂'s fitted energy", "change_of_net_moment_muB": 0.0}, "ground_state": {"method": "r²SCAN+U", "program": "dft", "energy_above_hull_meV_per_atom": 0, "magnetic_order": "ferromagnetic"}, "notes_on_the_results": {"notes": ["Of the sites that DFT relaxed, the cheapest is O2.", "Relaxing moves the nearest atoms: 2 Ti by 0.05 Å inwards on average; 1 Y by 0.01 Å outwards.", "The crystal's gap in r²SCAN+U is 1.20 eV, and the vacancy leaves no level deep in it, and no free electrons or holes. Its filled levels lie in the valence band or near it, so any electrons that it frees lie that low, which doesn't rule out a deep donor.", "Taken as a simple anion's, the vacancy frees two electrons. A U can hold them on single atoms, so relaxations were started with them on chosen atoms, and with none chosen. In the lowest, no single atom with a U takes up much of them. Every start ended in that state. Other placements may be lower.", "A learned potential (PET-OMat) gave DFT its first guesses, and found no other low minimum by pushing the atoms around this vacancy. Also relaxed: O1, 0.08 eV higher (its largest move is O's 0.09 Å).", "The remaining notes are on the crystal's structure and ground state.", "Only estimates put some other structures of this formula higher, so one may still be lower. They rest partly on a stored DFT result in the DFT code's r²SCAN+U+rVV10, shifted by a fit to the scale of the DFT code's r²SCAN+U, and partly on a structure that a learned potential relaxed, and DFT didn't."]}, "run_times": {"this_property": ["The learned potential PET-OMat, relaxations of a supercell with a vacancy (79 atoms, 2 defect positions): 50 s on 16 vCPUs (AMD EPYC).", "r²SCAN+U relaxation in a fixed cell, 7 runs (8 k-points, spin-polarised): from 71 s (80 atoms, 4 steps) to 2.0 min (79 atoms, 5 steps) on 16 vCPUs (AMD EPYC), summing to 11 min.", "r²SCAN+U single point, 2 runs (20 atoms, spin-polarised): 20 s (32 k-points) and 27 s (64 k-points) on 4 vCPUs (AMD EPYC).", "r²SCAN+U single point, 4 runs (79 atoms, 16 k-points, spin-polarised): 70 to 89 s each on 16 vCPUs (AMD EPYC), summing to 5.4 min.", "Together these used 4.6 vCPU-hours.", "Its runs, timed or not, include those on the perfect crystal, but not any shared ones behind its element's energy."]}}